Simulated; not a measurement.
{"formula": "Ra2MgMoO6", "space_group": "Fm-3m", "property": "electric field gradients and quadrupole couplings", "method": {"name": "r²SCAN", "program": "dft", "known_error": "In our tests on 74 crystals, 83 quadrupole couplings of various elements lay typically 10% from the measured ones, and within 25% four times in five, though small ones can be far off."}, "notes": ["The gradients are for atoms at rest. Vzz is the tensor's principal value of largest size. A coupling is the size of eQVzz/h, for the isotope's tabulated quadrupole moment Q (Stone, IAEA, INDC(NDS)-0833, 2021).", "The values leave out spin–orbit coupling.", "The remaining notes are on the crystal's structure and ground state.", "Nearly all the compounds of Ra from which the hull is built are copies of like elements' compounds, so a missing competing phase is likelier than usual.", "The gap in r²SCAN is typically 20 to 30% too narrow, by our tests."], "values": {"sites": {"Ra": {"Vzz_1e21_V_per_m2": 0.0}, "Mg": {"Vzz_1e21_V_per_m2": 0.0}, "Mo": {"Vzz_1e21_V_per_m2": 0.0}, "O": {"Vzz_1e21_V_per_m2": 2.04, "asymmetry": 0.0, "Vzz_axis": "along ⟨100⟩ (towards a neighbouring Mo)", "isotope": "17O", "quadrupole_coupling_size_MHz": 1.26, "highest_NQR_line_MHz": 0.379}}}, "structure": {"cell": {"a": 8.227}, "sites": [["Ra", "8c", 0.25, 0.25, 0.25], ["Mg", "4a", 0, 0, 0], ["Mo", "4b", 0.5, 0.5, 0.5], ["O", "24e", 0.2643, 0, 0]], "relaxed_in": "r²SCAN", "starting_structure": "a guess, made by putting other elements into another crystal's structure, with its cell estimated from like compounds, by learned potentials and a fit to DFT's volumes"}, "ground_state": {"method": "r²SCAN", "program": "dft", "energy_above_hull_meV_per_atom": 0, "magnetic_order": "none"}, "notes_on_the_results": {"notes": ["Among the atoms of O, Vzz lies along 3 different directions.", "By Löwdin's projections, O's p orbital along the axis of Vzz holds 1.66 electrons, and the two across it 1.66 each on average. These counts move charge from anions to cations, so they compare only between sites with like neighbours, and to about 0.03 electron. In our tests an imbalance of under 0.2 electron followed the gradient poorly."]}, "run_times": {"this_property": ["r²SCAN single point with electric field gradients (10 atoms, 7×7×7 k-mesh): 11 s on 4 vCPUs (Intel Xeon).", "r²SCAN single point (10 atoms, 7×7×7 k-mesh): 13 s on 4 vCPUs (Intel Xeon).", "Together these used 96 vCPU-seconds."]}}